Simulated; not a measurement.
{"formula": "C14H28CdN2O12S2", "space_group": "P-1", "property": "effective masses", "method": {"name": "r²SCAN+rVV10 without spin–orbit coupling or phonons, as the bare bands' conductivity masses, averaged over each edge's carriers at 300 K", "program": "The DFT code and BoltzTraP2 26.3.1"}, "notes": ["A carrier's mass is the harmonic mean over directions.", "The distance to the next band is the least at one k-point, among the states within 0.1 eV of the edge.", "Values are capped at 50 mₑ. A heavier mass is only rough, and the interpolation's noise can make it far too light.", "Coordinates of k are in the reciprocal axes of the conventional cell.", "The remaining notes are on the crystal's structure and ground state.", "In a crystal of molecules, the gap in r²SCAN+rVV10 was typically 35 to 45% narrower than by G₀W₀ in our tests."], "caution": "Some of these results are doubtful; see the notes after them.", "structure": {"cell": {"a": 6.639, "b": 8.115, "c": 10.872, "alpha": 81.67, "beta": 78.04, "gamma": 74.85}, "sites": [["N", "2i", 0.3116, 0.5967, 0.8124], ["H", "2i", 0.006, 0.5768, 0.5816], ["H", "2i", 0.0773, 0.2149, 0.6038], ["H", "2i", 0.1626, 0.6784, 0.8283], ["H", "2i", 0.1613, 0.9756, 0.3007], ["H", "2i", 0.1865, 0.6493, 0.0999], ["H", "2i", 0.2508, 0.422, 0.7096], ["H", "2i", 0.3079, 0.1541, 0.8839], ["H", "2i", 0.3198, 0.5023, 0.8872], ["H", "2i", 0.3766, 0.7425, 0.0531], ["H", "2i", 0.3938, 0.9735, 0.8333], ["H", "2i", 0.4226, 0.667, 0.8098], ["H", "2i", 0.4283, 0.256, 0.4321], ["H", "2i", 0.5156, 0.4452, 0.6759], ["H", "2i", 0.4831, 0.9571, 0.388], ["Cd", "1a", 0, 0, 0], ["C", "2i", 0.0645, 0.776, 0.4342], ["C", "2i", 0.1116, 0.6587, 0.5371], ["C", "2i", 0.1982, 0.8835, 0.3802], ["C", "2i", 0.2953, 0.6452, 0.5849], ["C", "2i", 0.349, 0.5143, 0.6928], ["C", "2i", 0.379, 0.8733, 0.4297], ["C", "2i", 0.4284, 0.754, 0.5309], ["O", "2i", 0.0882, 0.1746, 0.1242], ["O", "2i", 0.1258, 0.4558, 0.1464], ["O", "2i", 0.2223, 0.7592, 0.0664], ["O", "2i", 0.2655, 0.067, 0.8477], ["O", "2i", 0.3529, 0.295, 0.9763], ["O", "2i", 0.4003, 0.2047, 0.193], ["S", "2i", 0.2409, 0.2839, 0.1114]], "relaxed_in": "r²SCAN+rVV10", "starting_structure": "a measured one from the Crystallography Open Database"}, "values": {"electron_mass_mₑ": 1.9, "electron_masses_by_direction_mₑ": {"at 6° from [1−10]": 0.91, "at 20° from [11−1]": 3.0, "at 15° from [101]": 5.9}, "electron_density_of_states_mass_mₑ": 2.0, "effective_density_of_conduction_states_at_300_K_per_cm3": 6.9e+19, "conduction_bottom_at": "zone-boundary point k = (0, 0, 0.5)", "distance_to_the_next_conduction_band_eV": 0.16, "hole_mass_mₑ": 4.1, "hole_masses_by_direction_mₑ": {"along [1−10]": 1.4, "at 9° from c": "over 50", "at 25° from [110]": "over 50"}, "hole_density_of_states_mass_mₑ": 6.9, "effective_density_of_valence_states_at_300_K_per_cm3": 4.5e+20, "valence_top_at": "zone-boundary point k = (0.5, 0.5, 0.5)", "distance_to_the_next_valence_band_eV": 0.13}, "ground_state": {"method": "r²SCAN+rVV10", "program": "dft", "energy_above_hull_meV_per_atom": 122, "magnetic_order": "none"}, "notes_on_the_results": {"notes": ["Holes, whose edge lies at the zone-boundary point k = (0.5, 0.5, 0.5): 1.42 mₑ along [1−10], 74 at 9° from c and 88 at 25° from [110], with a harmonic mean of 4.12. Their density-of-states mass, with all bands and valleys, is 6.88 mₑ. At the edge's own wavevector, the next band lies 0.16 eV lower. Among the states within 0.1 eV of the edge, that vertical distance falls to about 0.13 eV."], "on_the_method": {"known_error": "We have no test on crystals of molecules or on bands as narrow as its holes', whose masses depend strongly on the functional, and whose real carriers often hop as small polarons."}}, "run_times": {"this_property": ["r²SCAN+rVV10 single point with band energies, 5 runs (59 atoms, 18 k-points): from 32 s (bands at 55 k-points) to 72 s (bands at 320 k-points) on 16 vCPUs (Intel Xeon), summing to 4.4 min.", "BoltzTraP2, band interpolation and Boltzmann transport (59 atoms, 6 bands, 556 irreducible k-points): 5 s on 4 vCPUs (Intel Xeon).", "Together these used 71 vCPU-minutes."]}}